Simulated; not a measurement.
{"formula": "LaGaO3", "space_group": "Pnma", "property": "point defect", "of": {"defect": "O vacancy", "site": ["O", "8d", 0.2262, 0.5371, 0.7267]}, "method": {"name": "HSE06 supercell at one k-point, with the atoms held where r²SCAN left them after a search in PBEsol, and corrected for its size", "program": "VASP 6.6.1, with our DFT code for the band gap and the permittivities, and pydefect 0.10.1 for the correction", "known_error": "Seven anion vacancies' levels were 0.5 eV from measured ones on average."}, "notes": ["Charges from +2 to −2 were calculated, in a supercell of 80 atoms whose images lie 11.0 Å apart. There, at one mean-value k-point, away from Γ, VASP relaxed twelve defect structures with PBEsol, and then, with r²SCAN, the best at each charge that the defect held. A relaxation stops, often at its first step in the second functional, once it is predicted to gain under 4 meV more in the first or 8 meV in the second, and that gain is counted. One that runs out of steps may have up to 50 meV left. The size correction (after Kumagai and Oba) uses a static permittivity of 25 to 31 by axis. Of two sites it is on the one that is lowest at a charge of +2, by 0.07 eV in PBEsol. Its other charges were started only there, and on another site its levels may differ.", "The remaining notes are on the crystal's structure and ground state.", "The gap in r²SCAN is typically 20 to 30% too narrow, by our tests."], "caution": "Some of these results are doubtful; see the notes after them.", "structure": {"cell": {"a": 5.501, "b": 7.782, "c": 5.523}, "sites": [["La", "4c", 0.0203, 0.25, 0.4947], ["Ga", "4a", 0, 0, 0], ["O", "4c", -0.0086, 0.25, 0.9307], ["O", "8d", 0.2262, 0.5371, 0.7267]], "relaxed_in": "r²SCAN", "starting_structure": "a measured one from the Crystallography Open Database"}, "values": {"host_band_gap_eV": 5.42, "stable_charges": [2, 1, 0, -2], "further_charges_may_be_stable": true, "transition_levels": [{"charges": "+2/+1", "above_valence_band_eV": 3.3, "below_conduction_band_eV": 2.12}, {"charges": "+1/0", "above_valence_band_eV": 3.41, "below_conduction_band_eV": 2.01}, {"charges": "0/-2", "above_valence_band_eV": 5.18, "below_conduction_band_eV": 0.24}]}, "ground_state": {"method": "r²SCAN", "program": "our DFT code", "energy_above_hull_meV_per_atom": 0, "magnetic_order": "none"}, "notes_on_the_results": {"notes": ["VASP then ran HSE06 on five of the defect's structures and on the perfect cell, with the atoms held. Those are the states that were stable in r²SCAN or might become so, and the hybrid hasn't tested any other charge. The valence-band top is the perfect cell's highest level, moved by r²SCAN's step from its k-point to the true top, and the gap of 5.4 eV is HSE06's by our DFT code.", "As the Fermi level rises through the gap, the defect's charge goes from +2 to +1, then 0, then −2. (+2/+1) lies 3.30 eV above the valence-band top and 2.12 eV below the conduction-band bottom. (+1/0) lies 3.41 eV above the valence-band top and 2.01 eV below the conduction-band bottom. (0/−2) lies 5.18 eV above the valence-band top and 0.24 eV below the conduction-band bottom. It takes more than one electron at once, but there the charge −1 lies 0.08 eV higher, so near that a negative U isn't shown.", "Counting from the valence-band top, the study from r²SCAN's energies, in the same gap, has (+2/+1) at 3.27 eV; (+1/0) at 3.41 eV; (0/−2) at 5.17 eV.", "At a charge of +2, its 2 nearest Ga (at first 1.98 Å away) move about 0.15 Å outwards. At a charge of +1, with one unpaired electron and 58% of the atoms' spin on two Ga, two La and three O, its 2 nearest Ga (at first 1.98 Å away) move about 0.05 Å outwards. At a charge of 0, its 2 nearest Ga (at first 1.98 Å away) move about 0.15 Å inwards. At a charge of −2, its 2 nearest Ga (at first 1.98 Å away) move about 0.25 Å inwards.", "That near the conduction-band bottom, and at so high a charge, (0/−2) may not lie in the gap at all, given the error of the correction for the cell's size.", "The charge +1 is stable by only 0.06 eV, which is within this method's error, so it may not be stable at all. HSE06 often makes so wide a gap too narrow, by a few tenths of an eV or, in the widest, by over 2 eV, so levels may lie further from one edge or both than is given, and one just inside the true gap may be missed."]}, "run_times": {"this_property": ["Our DFT code, r²SCAN single point (20 atoms, 36 k-points): 8 s on 4 vCPUs (AMD EPYC).", "Our DFT code, HSE06 single point with band energies (20 atoms, 24 k-points, bands at 4 k-points): 86 s on 16 vCPUs (AMD EPYC).", "Our DFT code, r²SCAN single point with band energies (20 atoms, 72 k-points, bands at 4 k-points): 15 s on 4 vCPUs (AMD EPYC).", "Our DFT code, r²SCAN DFPT Γ-point phonons, permittivity and Born charges with their ground state (20 atoms, 36 k-points, further k-points of its own for the field's response): 46 s on 16 vCPUs (AMD EPYC).", "pydefect, finite-size charge corrections, 18 runs: 2 to 4 s each on 4 vCPUs, summing to 45 s.", "Its runs, timed or not, include those on the perfect crystal, and the semilocal search for the defect's structures."]}}